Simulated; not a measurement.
{"formula": "CaTiSiO5", "space_group": "C2/c", "property": "point defect", "of": {"defect": "Al on Si's site"}, "method": {"name": "HSE06 supercell at one k-point, with the atoms held where r²SCAN left them after a search in PBEsol, and corrected for its size", "program": "VASP 6.6.1, with our DFT code for the band gap and the permittivities, and pydefect 0.10.1 for the correction", "known_error": "Only two deep acceptors' levels were checked, which were 0.06 and 0.13 eV deeper than measured; it binds localised holes less deeply than our study in r²SCAN, by up to 2 eV in the widest gaps."}, "notes": ["Charges from +3 to −1 were calculated, in a supercell of 80 atoms whose images lie 9.9 Å apart. There, at one mean-value k-point, away from Γ, VASP relaxed 17 defect structures with PBEsol, and then, with r²SCAN, the best at each charge that the defect held. A relaxation stops, often at its first step in the second functional, once it is predicted to gain under 4 meV more in the first or 8 meV in the second, and that gain is counted. One that runs out of steps may have up to 50 meV left. The size correction (after Kumagai and Oba) uses a static permittivity of 13 to 191 by axis.", "Only the nearest neighbours are listed, so longer bonds may be left out.", "In such a compound of Ti, HSE06's gap may be too wide as well as too narrow, and the levels' depths err with it.", "The remaining notes are on the crystal's structure and ground state.", "A measured crystal that otherwise matches it is reported with a distortion to a lower symmetry, which the calculated one lacks.", "In a wide-gap oxide of Ti, V, Nb, Ta, Mo or W, the gap in r²SCAN is typically 0 to 15% below the measured edge of absorption, by our tests."], "caution": "Some of these results are doubtful; see the notes after them.", "structure": {"cell": {"a": 6.574, "b": 8.697, "c": 7.038, "beta": 113.81}, "sites": [["Ca", "4e", 0, 0.3296, 0.25], ["Ti", "4a", 0, 0, 0], ["Si", "4e", 0, 0.681, 0.25], ["O", "4e", 0, 0.0702, 0.25], ["O", "8f", 0.1013, 0.2125, 0.6169], ["O", "8f", 0.1853, 0.4352, 0.9102]], "relaxed_in": "r²SCAN", "starting_structure": "a calculated one from the Materials Project"}, "values": {"host_band_gap_eV": 4.69, "stable_charges": null, "transition_levels": [{"charges": "+2/0", "above_valence_band_eV": null, "below_conduction_band_eV": null}, {"charges": "0/-1", "above_valence_band_eV": null, "below_conduction_band_eV": null}]}, "ground_state": {"method": "r²SCAN", "program": "our DFT code", "energy_above_hull_meV_per_atom": 0, "magnetic_order": "none"}, "notes_on_the_results": {"notes": ["VASP then ran HSE06 on four of the defect's structures and on the perfect cell, with the atoms held. Those are the states that were stable in r²SCAN or might become so, and the hybrid hasn't tested any other charge. The valence-band top is the perfect cell's highest level, moved by r²SCAN's step from its k-point to the true top, and the gap of 4.7 eV is HSE06's by our DFT code.", "The study in r²SCAN has these doubts. The closed shell at a charge of +1 came out unstable beside a stable open one, from whose structure it wasn't started. So a lower form or spin of it may have been missed, and its energy and levels aren't settled. A hole traps itself beside it by 1.11 eV, and in the perfect crystal by 0.99 eV, so the defect hardly binds it, and the energy and levels at a charge of 0 aren't counted. The hybrid ran only on its structures, so a level beside a charge of +1 and 0 isn't settled here either.", "As the Fermi level rises through the gap, the defect's charge seems to go from +2 to 0, then −1. (+2/0) isn't settled, and came out 0.96 eV above the valence-band top and 3.73 eV below the conduction-band bottom. It takes more than one electron at once (negative U), and there the charge +1 lies 0.59 eV higher. (0/−1) isn't settled, and came out 0.97 eV above the valence-band top and 3.71 eV below the conduction-band bottom.", "Counting from the valence-band top, the study from r²SCAN's energies, in the same gap, has (+2/0) unsettled at 0.75 eV; (0/−1) at 1.11 eV. That study's energy at a charge of 0 isn't plain r²SCAN's, whose self-interaction tends to spread a carrier. The trapped hole's energy is taken from its orbital, as calculated in the same structure without that carrier. Not all of that study's levels are settled.", "At a charge of −1, it has 4 O at 1.75 Å, where Si had 4 O at 1.64 Å. At a charge of 0, with one unpaired electron and 85% of the atoms' spin on two O, it has 4 O at 1.74 to 1.77 Å, where Si had 4 O at 1.64 Å. At a charge of +2, with one unpaired electron and 68% of the atoms' spin on one O, it has 4 O at 1.71 to 1.82 Å, where Si had 4 O at 1.64 Å (of which 1 O is now 2.39 Å away), and lies 1.1 Å off the site, and one O atom has moved 1.5 Å off its site, and two O have formed a bond of 1.37 Å.", "At a charge of +2, HSE06 leaves a force of 1.2 eV/Å, net of any in the perfect cell, on an atom, so that state might gain up to some tenths of an eV by relaxing. With self-interaction taken out, the study in r²SCAN traps a hole 1.11 eV from the valence-band top, at a charge of 0. Methods can differ by half an eV or more on such a carrier, even on one structure."]}, "run_times": {"this_property": ["Our DFT code, r²SCAN single point (16 atoms, 48 k-points): 8 s on 4 vCPUs (AMD EPYC).", "Our DFT code, HSE06 single point with band energies (16 atoms, 30 k-points, bands at 5 k-points): 61 s on 16 vCPUs (AMD EPYC).", "Our DFT code, r²SCAN single point with band energies (16 atoms, 120 k-points, bands at 4 k-points): 12 s on 4 vCPUs (AMD EPYC).", "Our DFT code, r²SCAN DFPT Γ-point phonons, permittivity and Born charges with their ground state (16 atoms, 48 k-points, further k-points of its own for the field's response): 27 s on 16 vCPUs (AMD EPYC).", "Our DFT code, r²SCAN DFPT Γ-point phonons with their ground state (16 atoms, 245 k-points): 56 s on 16 vCPUs (AMD EPYC).", "pydefect, finite-size charge corrections, 25 runs: 2 to 5 s each on 4 vCPUs (AMD EPYC), summing to 90 s.", "Its runs, timed or not, include those on the perfect crystal, and the semilocal search for the defect's structures."]}}